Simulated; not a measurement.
{"fragment": "CH3CH2CHC", "formula": "C4H6", "face": "CoSi₂(111)", "about": "Part of a network of reactions for the thermal atomic layer deposition of CoSi2 on itself. The slab was cut from the crystal at rev-vdW-DF2's lattice (a = 5.349 Å), and is 10.7 Å thick, with its lowest 50% of atoms held and Si outermost. In rev-vdW-DF2 it had the lowest surface energy of 18 endings of 9 low-index faces that aren't polar, each in its smallest cell, at chemical potentials midway between those of the film's equilibria with its two neighbouring solids. In rev-vdW-DF2's tests of this slab with Cl, CO and an adatom, a finer k-mesh than the energies' moved an energy of adsorption by up to 0.02 eV (1.6%), a wider cell (where the site was the same) by 0.01 eV (1.2%), and more held layers by 0.09 eV (7.5%), where the percentages are of those energies' mean size.", "method": "Plane-wave PAW DFT. rev-vdW-DF2 made the structures and vibrations, from starts that learned potentials proposed, and r²SCAN+rVV10, optB88-vdW and RPBE are single points on those structures. optB88-vdW is close kin to rev-vdW-DF2, so their agreement shows little, and RPBE has no dispersion, so it binds large fragments too weakly. A star marks what is adsorbed. Each fragment is alone in its cell on a clean face, where a film that grows is crowded and rough. Energies are electronic, with no zero-point energy unless they say so. The slab is Co36Si72, with its lowest 54 atoms held, in a cell of 1.12 nm² by 27.5 Å, with a dipole correction. Its k-mesh is 2×2 shifted for structures and 3×3 shifted for energies, which are extrapolated from a Gaussian smearing of 0.2 eV. Each energy had a search for lower electronic states. rev-vdW-DF2's also tested for a magnet, and the other methods have spin only where it found one. Free molecules and solids were relaxed in rev-vdW-DF2 too, in cells and meshes of their own, and each method has one cutoff for them and the slab. Atoms count as bonded within 1.22 times the sum of their covalent radii plus 0.1 Å, and hollows of different stacking aren't told apart. Wavenumbers are with the slab held still, so by the reduced mass the stretch of a bond to one of its atoms is too low, by up to about half where that atom is much the lighter.", "search": "The learned potential PET-MAD relaxed 112 starts, which were made by docking it at random sites. It then tried 64 changes to the lowest. Another learned potential relaxed 144 more starts. DFT relaxed 5 of the proposed structures.", "known_errors": ["Against 9 binding energies of H, O and small molecules on Ru, Rh and Ir, derived from measurements, the mean absolute error was 0.33 eV (29% of the mean size) in rev-vdW-DF2, 0.49 (43%) in r²SCAN+rVV10, 0.33 (29%) in optB88-vdW and 0.29 (25%) in RPBE. In rev-vdW-DF2, all of them were too strong. RPBE's error is mostly that of NH₃ and two alkanes, which it binds too weakly or not at all. In rev-vdW-DF2, 7 differences between them of over 0.2 eV (0.61 on average) were 25% off, and 100% had the right sign. So rev-vdW-DF2 missed our pass mark (0.2 eV and 25%, with differences under 50% off and 85% right in sign). Trends between faces are barely tested. No measured case had a halogen, a precursor or a large ligand, or was on Mo or a compound.", "A random 75 early fragments were searched again, about three times as hard and from another seed. In rev-vdW-DF2 that found a state over 0.1 eV lower (3% of a mean formation energy) in 6 of them, by at most 0.8 eV. The larger ones among them had had about 50 to 65 starts on PET-MAD, where later ones have 112."], "formation_energy_eV": {"reaction": "4 CH4(g) → CH3CH2CHC* + 5 H2(g)", "rev-vdW-DF2": 3.75, "r²SCAN+rVV10": 4.13, "optB88-vdW": 3.69, "RPBE": 4.79, "range": "1.10 eV, 27% of their mean size (0.44 eV without RPBE)", "signs": "agree"}, "in_rev-vdW-DF2": {"bonded": "C to 1 Co and 1 Si", "bonds_to_the_slab_Å": {"C1–Si(s)": [1.84], "C1–Co(s)": [1.96]}, "own_bonds_Å": {"C1–C2": 1.34, "C2–C4": 1.5, "C4–C7": 1.53}, "bader_charge_e": -0.87, "bader_charges_e": {"C1": -0.95, "C2": -0.01, "C4": 0.06, "C7": 0.03}, "work_function_eV": {"clean": 5.15, "with_it": 4.74}, "d_band_centre_of_the_bonded_atoms_when_clean_eV": -1.26, "largest_move_of_a_slab_atom_Å": 0.14, "wavenumbers_cm-1": "45 65 98 127 215 263 311 338 415 584 771 788 876 1003 1041 1083 1223 1247 1292 1358 1417 1440 1446 1581 2912 2932 2946 2984 2998 3011", "poses_and_their_eV_above_it_on_the_structures_mesh": [["C to 1 Co and 1 Si", 0.0], ["C to 1 Co and 1 Si", 0.04], ["C to 1 Co and 1 Si", 0.05]], "structure_Å": "C1 0.00 0.00 1.20; C2 0.27 0.18 2.50; H3 -0.44 -0.21 3.24; C4 1.45 0.92 3.06; H5 1.99 0.26 3.77; H6 2.16 1.16 2.25; C7 1.04 2.20 3.78; H8 0.34 1.99 4.61; H9 0.53 2.90 3.09; H10 1.91 2.72 4.20; Co(s) 0.73 0.41 -0.58; Si(s) -1.29 -0.76 0.12"}, "run_times": ["a search for a fragment's poses with the learned potential PET-MAD (118 atoms): 722 s on 16 vCPUs (AMD EPYC).", "relaxations with a learned potential, and not DFT (118 atoms): 22 s on one shared H100.", "rev-vdW-DF2 relaxation of a slab, 6 runs (108 to 118 atoms): 32 to 241 s each on 16 vCPUs (AMD EPYC, Intel Xeon).", "rev-vdW-DF2 single point on a slab, with a search for lower electronic states, 3 runs (108 to 118 atoms): 19 to 574 s each on 16 vCPUs (AMD EPYC, Intel Xeon).", "r²SCAN+rVV10 single point on a slab, with a search for lower electronic states, 2 runs (108 to 118 atoms): 115 to 152 s each on 16 vCPUs (AMD EPYC).", "optB88-vdW single point on a slab, with a search for lower electronic states, 2 runs (108 to 118 atoms): 45 to 61 s each on 16 vCPUs (AMD EPYC).", "RPBE single point on a slab, with a search for lower electronic states, 2 runs (108 to 118 atoms): 34 to 60 s each on 16 vCPUs (AMD EPYC, Intel Xeon).", "rev-vdW-DF2 force constants of an adsorbate by finite differences in the DFT code, 2 runs (118 atoms): 395 to 595 s each on 16 vCPUs (AMD EPYC)."]}